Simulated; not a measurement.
{"formula": "Sc6GeAs3S2", "space_group": "C2/m", "property": "Bader charges", "method": {"name": "r²SCAN, with Bader's analysis of the density", "program": "our DFT code", "known_error": "In our tests on over 100 crystals, our DFT code's and VASP's mean charges of an element differed by 0.01 e in the median, and by about 0.3 e at most, in perchlorates, where our DFT code's match a calculation with all the electrons."}, "notes": ["Sites are numbered by element in the order of the structure's list, and are given only where an element's atoms differ by 0.05 e or more.", "A Bader charge is not an oxidation state: in a salt it's usually smaller, and in an alloy it also counts how the atoms share the space.", "Our own script averages the atoms' charges, and gives any maximum of the density on a bond between two like atoms of a non-metal or metalloid to those atoms.", "Electrons between the atoms, as in an electride, count as an atom's unless the density has a maximum there."], "structure": {"cell": {"a": 16.628, "b": 3.819, "c": 7.655, "beta": 103.19}, "sites": [["Sc", "4i", 0.1657, 0, 0.0828], ["Sc", "4i", 0.1664, 0, 0.5849], ["Sc", "4i", 0.4989, 0, 0.751], ["Ge", "2a", 0, 0, 0], ["As", "2c", 0, 0, 0.5], ["As", "4i", 0.3322, 0, 0.1679], ["S", "4i", 0.3312, 0, 0.662]], "relaxed_in": "r²SCAN", "starting_structure": "a calculated one from the Alexandria database"}, "values": {"mean_charges_e": {"Sc": 1.66, "Ge": -1.81, "As": -1.72, "S": -1.5}, "charges_of_unlike_sites_e": {"Sc1": 1.66, "Sc2": 1.71, "Sc3": 1.62}, "mean_basin_volumes_Å3": {"Sc": 11.0, "Ge": 29.7, "As": 29.3, "S": 26.4}}, "ground_state": {"method": "r²SCAN", "program": "our DFT code", "energy_above_hull_meV_per_atom": 13, "magnetic_order": "none"}, "run_times": {"this_property": ["Our DFT code, r²SCAN single point with Bader charges (12 atoms, 450 k-points): 21 s on 16 vCPUs (AMD EPYC)."]}}